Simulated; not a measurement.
{"formula": "GdMnGe2O7", "space_group": "Cmme", "property": "phonon spectrum", "method": {"name": "harmonic phonons by finite displacements in r²SCAN+U", "program": "The DFT code for the forces and phonopy 4.13 for the interpolation, with our own scripts for the force constants and sums", "known_error": "In our tests of r²SCAN on magnetic insulators, mostly with a U, the highest optical frequency at Γ, without any longitudinal shift, was typically 1% from the measured one and at worst 35% (17 crystals), and the entropy, which lacks the spins' part, up to 22% too low (4)."}, "notes": ["The force constants are from frozen waves at 6 distinct wavevectors, on a superlattice that is at least 9 Å across.", "Its magnetic state has less symmetry than its space group, as has any distortion that comes with it, which can split modes, and where it makes two kinds of one named point, the softer is listed.", "The LO–TO splitting is from Born charges and ε∞ found by perturbation theory with PBEsol+U, on the crystal as relaxed in PBEsol+U, with a U of 3.9 eV on Mn, so the longitudinal modes and the highest frequency are less sure than the rest.", "The optical frequencies at Γ are without the shift of the longitudinal modes.", "On a superlattice under 10 Å across the displacements may be off by 5% or more, since it has few of the long waves on which they rest.", "The sums over the modes are given whether or not the crystal survives to each temperature, and leave out anharmonicity, thermal expansion and the spins' part.", "An instability between the calculated wavevectors could be missed, as could a weak one to a uniform strain.", "The Debye temperature is that of a Debye spectrum with the same mean frequency, and can lie far from the usual one, which rests on the sound waves.", "The dispersion's lines are in the reciprocal axes of the conventional cell, and run from Γ up to the wave that doubles the primitive cell. A point with * is interpolated, which is least sure for the lowest branches, and can make a real mode imaginary. At ζ = 0 the longitudinal modes have their shift for that direction. On a superlattice under 10 Å across, a low mode with * can be off by half or more, as one was in our test of HfVGe.", "Wavevectors q are in the reciprocal axes of the conventional cell. After ≡ comes the shortest equivalent one.", "The remaining notes are on the crystal's structure and ground state.", "In our tests on oxides, the gap in r²SCAN with a U missed measured ones by 0.5 eV on average, and was about as often too wide as too narrow.", "r²SCAN+U can choose the wrong magnetic order, or give one to a crystal that really has none."], "caution": "The crystal's structure or ground state is in some doubt; see the notes after the results.", "structure": {"cell": {"a": 7.867, "b": 13.531, "c": 4.751}, "sites": [["Gd", "4a", 0.25, 0, 0], ["Mn", "4e", 0.25, 0.25, 0], ["Ge", "8m", 0, 0.137, 0.4802], ["O", "4g", 0, 0.25, 0.685], ["O", "8m", 0, 0.0468, 0.7391], ["O", "16o", 0.1726, 0.1459, 0.2421]], "relaxed_in": "r²SCAN+U (U = 1.7 eV on Mn)", "starting_structure": "a calculated one from the Materials Project"}, "values": {"has_imaginary_modes": false, "highest_frequency_cm-1": 857, "optical_frequencies_at_gamma_cm-1": [90, 92, 112, 126, 135, 139, 144, 149, 167, 172, 188, 190, 195, 207, 208, 210, 222, 223, 245, 246, 251, 270, 275, 294, 297, 314, 319, 332, 334, 348, 365, 369, 372, 373, 383, 388, 393, 396, 417, 435, 451, 460, 480, 504, 505, 538, 545, 561, 583, 671, 679, 686, 703, 725, 731, 753, 761, 779, 779, 781, 792, 795, 814], "highest_longitudinal_frequency_at_gamma_cm-1": 841, "frequencies_at_zone_boundary_cm-1": {"q = (1, 0, 1/2) ≡ (0, 1, 1/2)": [64, 79, 86, 104, 116, 116, 130, 149, 149, 154, 157, 157, 168, 176, 184, 188, 189, 212, 223, 229, 235, 240, 241, 247, 278, 281, 282, 282, 306, 324, 326, 333, 340, 355, 355, 364, 369, 373, 402, 408, 438, 439, 460, 463, 487, 493, 500, 506, 512, 519, 547, 589, 678, 678, 690, 702, 712, 745, 746, 746, 774, 786, 794, 797, 814, 833], "q = (1/2, 1/2, 0)": [65, 65, 84, 84, 109, 109, 121, 121, 138, 138, 161, 161, 167, 167, 191, 191, 213, 213, 217, 217, 250, 250, 264, 264, 280, 280, 293, 293, 309, 309, 324, 324, 351, 351, 372, 372, 382, 382, 397, 397, 420, 420, 441, 441, 471, 471, 526, 526, 542, 542, 574, 574, 680, 680, 709, 709, 736, 736, 772, 772, 784, 784, 792, 792, 804, 804], "q = (1, 0, 0) ≡ (0, 1, 0)": [68, 75, 80, 101, 103, 105, 110, 124, 146, 148, 150, 160, 166, 176, 181, 184, 204, 211, 217, 220, 234, 239, 258, 264, 270, 287, 291, 311, 314, 315, 319, 330, 345, 352, 359, 365, 380, 387, 396, 402, 404, 410, 422, 451, 473, 502, 521, 537, 546, 548, 569, 586, 675, 676, 687, 715, 728, 730, 761, 778, 779, 782, 790, 802, 807, 830], "q = (0, 0, 1/2)": [86, 96, 110, 112, 121, 126, 127, 134, 141, 148, 151, 153, 162, 175, 179, 188, 193, 203, 215, 222, 237, 241, 245, 258, 259, 279, 281, 286, 304, 328, 328, 330, 340, 355, 364, 368, 379, 383, 386, 409, 433, 442, 461, 462, 474, 495, 504, 512, 515, 526, 545, 586, 675, 679, 689, 704, 721, 735, 744, 751, 782, 785, 789, 794, 806, 857], "q = (1/2, 1/2, 1/2)": [92, 92, 110, 110, 124, 124, 133, 133, 150, 150, 156, 156, 170, 170, 190, 190, 203, 203, 216, 216, 240, 240, 259, 259, 268, 268, 293, 293, 302, 302, 337, 337, 345, 345, 357, 357, 372, 372, 406, 406, 446, 446, 458, 458, 482, 482, 507, 507, 516, 516, 563, 563, 690, 690, 696, 696, 715, 715, 749, 749, 779, 779, 800, 800, 825, 825]}, "dispersion_cm-1": {"(ζ, 0, 0)": {"ζ = 0": [0, 0, 0, 91, 91, 112, 126, 135, 142, 144, 149, 167, 172, 187, 190, 195, 208, 210, 222, 223, 245, 246, 247, 251, 270, 275, 294, 297, 314, 319, 332, 334, 349, 365, 369, 373, 383, 388, 393, 396, 417, 435, 451, 457, 465, 480, 504, 505, 538, 545, 561, 583, 671, 686, 703, 725, 731, 753, 761, 775, 779, 779, 781, 792, 795, 814], "ζ = 1/2*": [67, 70, 70, 95, 99, 108, 110, 127, 144, 144, 144, 162, 175, 177, 188, 189, 204, 211, 216, 228, 242, 257, 262, 268, 279, 281, 286, 300, 306, 310, 320, 331, 346, 356, 363, 374, 377, 388, 397, 397, 413, 424, 436, 461, 468, 483, 511, 531, 542, 542, 556, 587, 679, 681, 705, 715, 728, 744, 771, 775, 783, 784, 786, 798, 799, 808], "ζ = 1": [68, 75, 80, 101, 103, 105, 110, 124, 146, 148, 150, 160, 166, 176, 181, 184, 204, 211, 217, 220, 234, 239, 258, 264, 270, 287, 291, 311, 314, 315, 319, 330, 345, 352, 359, 365, 380, 387, 396, 402, 404, 410, 422, 451, 473, 502, 521, 537, 546, 548, 569, 586, 675, 676, 687, 715, 728, 730, 761, 778, 779, 782, 790, 802, 807, 830]}, "(0, ζ, 0)": {"ζ = 0": [0, 0, 0, 90, 91, 112, 126, 135, 139, 144, 149, 168, 172, 187, 194, 195, 207, 208, 210, 222, 223, 246, 251, 270, 275, 279, 294, 314, 314, 319, 332, 334, 348, 365, 369, 372, 373, 383, 388, 395, 396, 417, 435, 451, 460, 480, 505, 538, 545, 561, 580, 583, 671, 679, 686, 725, 730, 731, 761, 779, 779, 781, 787, 792, 814, 814], "ζ = 1/2*": [39, 47, 75, 87, 107, 111, 115, 125, 132, 154, 158, 158, 163, 184, 185, 197, 203, 205, 216, 221, 223, 251, 261, 263, 271, 282, 300, 302, 314, 314, 327, 341, 349, 350, 361, 368, 375, 390, 390, 397, 400, 420, 428, 456, 458, 495, 507, 537, 545, 565, 570, 583, 673, 678, 687, 719, 729, 730, 761, 778, 779, 781, 789, 800, 806, 824], "ζ = 1": [68, 75, 80, 101, 103, 105, 110, 124, 146, 148, 150, 160, 166, 176, 181, 184, 204, 211, 217, 220, 234, 239, 258, 264, 270, 287, 291, 311, 314, 315, 319, 330, 345, 352, 359, 365, 380, 387, 396, 402, 404, 410, 422, 451, 473, 502, 521, 537, 546, 548, 569, 586, 675, 676, 687, 715, 728, 730, 761, 778, 779, 782, 790, 802, 807, 830]}, "(0, 0, ζ)": {"ζ = 0": [0, 0, 0, 90, 91, 112, 126, 135, 139, 144, 149, 167, 187, 189, 190, 195, 207, 208, 210, 223, 230, 245, 246, 263, 270, 275, 294, 297, 314, 319, 334, 348, 353, 369, 372, 373, 383, 388, 389, 393, 396, 417, 435, 451, 460, 486, 504, 505, 538, 561, 562, 583, 671, 679, 686, 703, 725, 753, 761, 775, 779, 781, 792, 795, 814, 841], "ζ = 1/4*": [54, 67, 100, 102, 103, 103, 127, 137, 138, 152, 160, 165, 167, 168, 171, 194, 198, 214, 220, 226, 227, 238, 245, 254, 263, 282, 296, 312, 314, 319, 321, 335, 341, 358, 365, 373, 376, 381, 398, 402, 423, 429, 443, 444, 480, 491, 494, 509, 535, 543, 559, 579, 674, 679, 687, 707, 723, 738, 753, 758, 787, 788, 788, 793, 808, 850], "ζ = 1/2": [86, 96, 110, 112, 121, 126, 127, 134, 141, 148, 151, 153, 162, 175, 179, 188, 193, 203, 215, 222, 237, 241, 245, 258, 259, 279, 281, 286, 304, 328, 328, 330, 340, 355, 364, 368, 379, 383, 386, 409, 433, 442, 461, 462, 474, 495, 504, 512, 515, 526, 545, 586, 675, 679, 689, 704, 721, 735, 744, 751, 782, 785, 789, 794, 806, 857]}}, "density_of_states": {"bin_width_cm-1": 50, "percent_of_modes": [0, 5, 9, 10, 9, 8, 9, 9, 6, 5, 6, 3, 0, 4, 5, 8, 4, 0]}, "mean_frequency_cm-1": 392, "mean_frequency_by_element_cm-1": {"Gd": 144, "Mn": 269, "Ge": 289, "O": 474}, "debye_temperature_of_the_mean_frequency_K": 752, "widest_gap_cm-1": 82, "branch_groups": [{"branches": 52, "range_cm-1": [0, 589], "kinetic_energy_percent": {"O": 57, "Ge": 20, "Gd": 12, "Mn": 11}}, {"branches": 14, "range_cm-1": [671, 857], "kinetic_energy_percent": {"O": 89}}], "zero_point_energy_meV_per_atom": 72.9, "vibrational_free_energy_meV_per_atom": {"50 K": 73, "100 K": 71, "200 K": 63, "298 K": 48, "600 K": -33, "1000 K": -194}, "vibrational_entropy_J_per_K_mol_atoms": {"50 K": 1.0, "100 K": 4.2, "200 K": 11.5, "298 K": 18.0, "600 K": 32.6, "1000 K": 44.6}, "isochoric_heat_capacity_J_per_K_mol_atoms": {"50 K": 2.4, "100 K": 7.2, "200 K": 14.2, "298 K": 18.3, "600 K": 22.8, "1000 K": 24.1}, "isochoric_specific_heat_at_298_K_J_per_g_K": 0.428, "mean_on_site_force_constant_N_per_m": {"Gd": 238, "Mn": 313, "Ge": 525, "O": 254}, "rms_displacement_along_one_axis_at_298_K_Å": {"Gd": 0.064, "Mn": 0.074, "Ge": 0.065, "O": 0.079}, "rms_displacement_along_one_axis_at_0_K_Å": {"Gd": 0.03, "Mn": 0.04, "Ge": 0.035, "O": 0.054}, "rms_displacement_by_axis_at_298_K_Å": {"Gd": {"a": 0.066, "b": 0.057, "c": 0.067}, "Mn": {"a": 0.087, "b": 0.057, "c": 0.073}, "Ge": {"a": 0.069, "b": 0.068, "c": 0.058}, "O": {"a": 0.085, "b": 0.074, "c": 0.077}}}, "ground_state": {"method": "r²SCAN+U", "program": "dft", "energy_above_hull_meV_per_atom": 0, "magnetic_order": "antiferromagnetic", "kind_of_order_is_decided_in_this_method": false}, "notes_on_the_results": {"notes": ["The zone's boundary is listed only where a wave doubles the cell. The softest mode there has 55% of its kinetic energy on Ge, 32% on Gd and 13% on O.", "The forces are those of its calculated antiferromagnetic order at 0 K.", "The remaining notes are on the crystal's structure and ground state.", "The magnetic order is undecided, since the lowest states are too close to rank with confidence."]}, "run_times": {"this_property": ["r²SCAN+U single point, 167 runs (spin-polarised): from 30 s (22 atoms, 96 k-points) to 1.8 min (44 atoms, 48 k-points) on 16 vCPUs (AMD EPYC), summing to 3.1 h.", "PBEsol+U single point, 4 runs (22 atoms, spin-polarised): from 16 s (24 k-points, light settings) to 34 s (45 k-points) on 4 vCPUs (AMD EPYC), summing to 95 s.", "PBEsol+U single point (22 atoms, 150 k-points, spin-polarised): 26 s on 16 vCPUs (AMD EPYC).", "PBEsol+U search for the lowest filling of the orbitals, 2 runs (22 atoms, 12 k-points, spin-polarised, light settings): 17 to 18 s each on 4 vCPUs (AMD EPYC).", "PBEsol+U relaxation (22 atoms, 45 k-points, spin-polarised, 6 steps): 21 s on 16 vCPUs (AMD EPYC).", "PBEsol+U single point with band energies, 3 runs (22 atoms, 150 k-points, spin-polarised): from 32 s (bands at 20 k-points) to 45 s (bands at 94 k-points) on 16 vCPUs (AMD EPYC), summing to 1.9 min.", "PBEsol+U DFPT permittivity and Born charges with their ground state (22 atoms, 60 k-points, further k-points of its own for the field's response, spin-polarised): 98 s on 16 vCPUs (AMD EPYC).", "phonopy, phonon spectrum and thermal properties from given force constants (22 atoms): 10 s on 4 vCPUs (Intel Xeon).", "phonopy, phonon density of states from given force constants (22 atoms): 4 s on 4 vCPUs (Intel Xeon).", "phonopy, phonon dispersion from given force constants (22 atoms): 2 s on 4 vCPUs (Intel Xeon).", "Together these used 50 vCPU-hours."]}}